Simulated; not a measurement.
{"formula": "Li4Lu2O5", "space_group": "Cmmm", "property": "orbital make-up of the electronic states", "method": {"name": "r²SCAN, with Löwdin's projections of the states", "program": "our DFT code", "known_error": "In our tests on 61 crystals, our DFT code and VASP agreed within 0.05 eV on a centre and 1 point on a share nine times in ten, but another choice of orbitals often changes a share by 10 to 60% of itself, and typically moves a centre by 0.1 eV, or by 0.3 for an early metal's d and 0.7 for a metal's p."}, "notes": ["Our DFT code projects the states on free atoms' orbitals, made orthogonal by Löwdin's method, and our own script averages over energy, so counts and shares are approximate.", "A shell's centre is the mean energy of the middle 80% of its filled states, over all its element's atoms, and its marks are the means around their 10% and 90% points. Its count includes its share of the bonds, so a formally empty shell has one too.", "What a shell has below the lowest energy that is counted, as in the 2s bands of N, O and F, is left out, so its count can be short.", "Energies are from the valence-band top, and states are counted down to −12 eV. A shell may have gaps between its marks, so its centre is a mean and needn't be a level. Weight in a distant band can pull a mark far out, and the centre too.", "The shares of the highest filled and the lowest empty state are means over any states that are degenerate with them. Those within 0.3 eV can differ, since a flatter band nearby can outweigh that state.", "The d shell of Lu is wide enough to take in part of the neighbours' states, so its weight in the filled states can be too high.", "r²SCAN puts Lu's filled 4f levels too high, so their centre is too shallow, and their share of the highest filled states can be too high.", "These states are calculated without spin–orbit coupling, which would split Lu 4f.", "The remaining notes are on the crystal's structure and ground state.", "The gap in r²SCAN is typically 20 to 30% too narrow, by our tests."], "caution": "Some of these results are doubtful; see the notes after them.", "structure": {"cell": {"a": 4.383, "b": 13.327, "c": 4.383}, "sites": [["Li", "2a", 0, 0, 0], ["Li", "2c", 0.5, 0, 0.5], ["Li", "4i", 0, 0.3116, 0], ["Lu", "4j", 0, 0.1585, 0.5], ["O", "2d", 0, 0, 0.5], ["O", "4i", 0, 0.1574, 0], ["O", "4j", 0, 0.3327, 0.5]], "relaxed_in": "r²SCAN", "starting_structure": "a calculated one from the Open Quantum Materials Database"}, "values": {"filled_shells": {"Lu 5d": {"electrons_per_atom": 1.4, "centre_eV": -3.07, "lower_mark_eV": -3.8, "upper_mark_eV": -1.7}, "Lu 4f": {"electrons_per_atom": 14.0, "centre_eV": -1.6, "lower_mark_eV": -2.3, "upper_mark_eV": -1.0}, "O 2p": {"electrons_per_atom": 5.1, "centre_eV": -2.35, "lower_mark_eV": -3.6, "upper_mark_eV": -0.8}}, "shares_within_0.3_eV_of_the_valence_band_top_percent": {"O 2p": 65, "Lu 4f": 31, "Lu 5d": 1, "the rest": 2}, "shares_within_0.3_eV_of_the_conduction_band_bottom_percent": {"O 2p": 9, "Lu 5d": 4, "the rest": 86}, "shares_of_the_highest_filled_state_percent": {"O 2p": 70, "Lu 4f": 28, "the rest": 2}, "shares_of_the_lowest_empty_state_percent": {"O 2p": 3, "the rest": 97}}, "ground_state": {"method": "r²SCAN", "program": "our DFT code", "energy_above_hull_meV_per_atom": 57, "magnetic_order": "none"}, "notes_on_the_results": {"notes": ["The rest of the states lies in shells that aren't named, such as most elements' outer s, or in no orbital, as between the atoms. At the conduction-band bottom it is so large that the named shells are a poor description. Most metals' empty p shells aren't projected on, so their neighbours' counts and shares take in part of that weight."]}, "run_times": {"this_property": ["Our DFT code, r²SCAN single point with density of states (11 atoms, 6×6×6 k-mesh, 13×13×13 k-mesh for the density of states): 15 s on 16 vCPUs (Intel Xeon)."]}}